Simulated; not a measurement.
{"what": "The least recoil energy that knocks TiO off a surface, as in sputtering and in the ion step of plasma atomic layer etching", "surface": "bare TiN(100), then modified (N replaced by 2 O: 4 in the cell, or 5.6 per nm²)", "kick": "It's given to the group TiO, led by its Ti, with ligands that it shared with its neighbours, along the outward normal. All its atoms get the same velocity, whereas a real collision usually hits one. Of a recoil of the Ti alone, only 75% would be the motion of the group as a whole, so its threshold could be quite different.", "series": "Other records change the material, its ending, the modifier, its coverage, the kicked atoms or the angle.", "method": "Born–Oppenheimer molecular dynamics in plane-wave PAW DFT, with r²SCAN in VASP, a cutoff of 400 eV and no dipole correction. It has a shifted 2×2 mesh, Gaussian smearing of 0.2 eV, whose free energy it follows, and the PAW files N, O and Ti_pv.", "search": "The kicked atoms are given one common velocity, and the rest start still, at 0 K. Velocity Verlet moves them on VASP's forces, with no thermostat and a time step that keeps each move under about 0.1 Å. As bonds stretch, the electrons are solved again from spin-polarised starts, and a lower state is taken. A trial near the threshold then goes back to about where that state became the lower. The energy that it still gains is added to the outward motion of the kicked atoms and their ligands. A trial ends once the leading atom has turned back, or has come clear, with whatever it carries, by 2.5 Å more than the covalent radii's sum and at least 4 Å, or by 0.8 Å less once it's over the whole slab and pulled by under 0.2 eV/Å. One that does neither in 1.6 ps or 700 steps, or that nears the slab's next image, counts as not leaving. One that is clear counts as leaving if it has energy to spare. That is its kinetic energy along the normal, less the binding that remains and the numerical drift of the total energy, of which a hot molecule, or one with atoms that weren't kicked, is charged only its rise's share. The binding comes from the slab and the fragment calculated apart, each neutral and as it stands. Kicks are tried until one that takes it off and one that doesn't lie within 6%. That assumes that a stronger kick never does less, which can fail where the atom runs into others or can take them with it. Where that seemed likely, a weaker kick was tried too.", "limits": "This is one site and one direction, and counts only the first flight. What leaves is taken to be neutral, and the electrons stay in their lowest state that was found. Their total spin is free to change, which a real flight may be too quick for, and would then cost more. There are no vibrations, which would spread the threshold, and no spin–orbit coupling, which would lower it for a heavy open-shell atom. It isn't the ion energy at which sputtering begins, since an ion passes on only part of its energy, and that has to be turned outwards.", "check_against_measurements": "Three thresholds in r²SCAN were checked against electron-beam damage. A threshold's largest part is the energy to free an atom, which was checked by 24 elements' cohesive energies, without zero-point or spin–orbit terms. In r²SCAN those are a mean of 0.36 eV (6%) off, and the differences between elements 0.51 eV (25%), of which 94% have the right sign. The three thresholds meet the marks that were set beforehand, and those differences miss theirs, of 20%. Neither check has a surface of this sort, so it's unchecked.", "slab": "Ti₃₂N₂₈O₈, over 71 Å². The slab was cut from the bulk crystal, with 4 atomic layers. The lowest 2 are held at the bulk's places. The modified layer is the lowest, in r²SCAN+rVV10 in our DFT code, of those that learned potentials proposed after 12,544 trial structures. A plasma leaves a layer that is less ordered, and often thicker. Its lattice is r²SCAN+rVV10's, from our DFT code. Its free atoms were relaxed in r²SCAN in VASP, to a largest force of 0.03 eV/Å.", "threshold_in_r²SCAN": {"eV": 13.1, "between_eV": [12.7, 13.4], "found": "as the middle of those two kicks, to within 2.7%", "the_Ti_leaves_just_above_it_as": "TiO", "ratio_to_the_frozen_removal_energy": 1.02}, "the_kicked_atoms": {"about": "In r²SCAN, before the kick. Bonds are judged by distance, up to 1.25 times the covalent radii's sum, but none is counted between a compound's cations, and only one for an H on a non-metal. Bader's charges scatter by about 0.1 e between like atoms.", "kicked_mass_Da": 63.9, "depth_of_the_Ti_under_the_highest_atom_Å": 0.0, "bonds_to_the_rest_Å": {"Ti–N": [1.98], "Ti–O": [1.94, 1.94, 1.95], "O–Ti": [1.82]}, "bonds_within_the_group_Å": {"Ti–O": [1.88]}, "Bader_charges_e": {"the_kicked_Ti": 2.13, "the_whole_group": 1.07, "mean_of_the_atoms_that_hold_it": {"N": -1.65, "O": -1.04, "Ti": 1.92}}}, "frozen_removal_energy": {"about": "The energy to take the kicked atoms far away with every atom frozen, theirs and the slab's, as single points on the r²SCAN structure. The slab and the free atoms are each neutral, and each the lowest that a few starting spins led to. The other methods start from r²SCAN's electronic states, and only rVV10 has long-range dispersion. Nothing relaxes, so it's more than a desorption energy.", "eV": {"r²SCAN": 12.8, "r²SCAN+rVV10": 13.12, "PBEsol": 13.03, "RPBE": 10.95}, "the_methods": "agree that it costs energy", "spread_eV": 2.16, "spread_%_of_r²SCAN's": 16.9, "moments_in_r²SCAN_μB": {"free TiO": 2, "the slab that is left": 0.0}}, "trials_in_r²SCAN": [{"kick_eV": 12.7, "outcome": "the Ti turned back", "after_fs": 166, "steps_calculated": 88, "highest_rise_of_the_group's_centre_Å": 3.53, "gained_by_changes_of_spin_state_eV": 0.01, "drift_of_the_total_energy_%_of_the_kick": 0.2}, {"kick_eV": 13.4, "outcome": "TiO leaves", "after_fs": 168, "steps_calculated": 89, "highest_rise_of_the_group's_centre_Å": 4.49, "kinetic_energy_along_the_normal_eV": 0.33, "binding_that_remains_eV": 0.18, "spare_eV": 0.12, "gained_by_changes_of_spin_state_eV": 0.01, "drift_of_the_total_energy_%_of_the_kick": 0.4}, {"kick_eV": 13.83, "outcome": "TiO leaves", "after_fs": 148, "steps_calculated": 83, "highest_rise_of_the_group's_centre_Å": 4.66, "kinetic_energy_along_the_normal_eV": 0.84, "binding_that_remains_eV": 0.39, "spare_eV": 0.39, "gained_by_changes_of_spin_state_eV": 0.01, "drift_of_the_total_energy_%_of_the_kick": 0.6}, {"kick_eV": 15.21, "outcome": "TiO leaves", "after_fs": 127, "steps_calculated": 80, "highest_rise_of_the_group's_centre_Å": 5.12, "kinetic_energy_along_the_normal_eV": 2.66, "binding_that_remains_eV": 0.48, "spare_eV": 2.14, "gained_by_changes_of_spin_state_eV": 0.02, "drift_of_the_total_energy_%_of_the_kick": 0.5}, {"kick_eV": 18.22, "outcome": "TiO leaves", "after_fs": 96, "steps_calculated": 71, "highest_rise_of_the_group's_centre_Å": 5.06, "kinetic_energy_along_the_normal_eV": 6.31, "binding_that_remains_eV": 0.43, "spare_eV": 5.84, "gained_by_changes_of_spin_state_eV": 0.01, "drift_of_the_total_energy_%_of_the_kick": 0.3}], "the_slowest_flight_that_left": {"about": "In r²SCAN, after the kick of 13.4 eV. The rise, the kinetic energy and the pull are along the normal, for the centre of mass of the kicked atoms with any ligands that hung on them, less any that have broken away. Their moment is that within the PAW spheres, which hold only part of it.", "columns": ["fs", "rise_Å", "kinetic_energy_eV", "the_cell's_potential_energy_eV", "pull_back_eV_per_Å", "moment_μB"], "rows": [[8.54, 0.53, 11.32, 2.01, 5.53, 0.0], [18.08, 1.05, 8.79, 3.85, 4.43, 0.58], [28.88, 1.57, 6.69, 5.47, 3.76, 0.77], [39.78, 2.03, 5.1, 6.86, 3.2, 0.92], [53.32, 2.52, 3.6, 7.12, 2.96, 0.9], [69.94, 3.01, 2.32, 7.89, 2.22, 1.01], [92.98, 3.53, 1.2, 9.04, 1.91, 1.0], [124.52, 4.02, 0.54, 9.95, 0.98, 1.07]], "hardest_pull_eV_per_Å": 5.6, "at_a_rise_of_Å": 0.61, "as_TiO_comes_clear": {"angle_from_the_normal_deg": 31, "kinetic_energy_of_its_sideways_motion_eV": 0.12, "kinetic_energy_of_its_rotation_and_vibration_eV": 1.01, "kinetic_energy_of_the_slab_eV": 1.25, "largest_move_of_an_atom_of_the_slab_Å": 0.89}}, "tests_of_the_method": {"The frozen removal energy in r²SCAN on a shifted 4×4 mesh": {"eV": 12.87, "difference_eV": 0.07, "difference_%": 0.6}}, "structure": {"about": "In Å, with atoms counted from 0.", "cell": [[8.449, 0.0, 0.0], [0.0, 8.449, 0.0], [0.0, 0.0, 22.4]], "symbols": ["Ti", "Ti", "Ti", "Ti", "Ti", "Ti", "Ti", "Ti", "N", "N", "N", "N", "N", "N", "N", "N", "Ti", "Ti", "Ti", "Ti", "Ti", "Ti", "Ti", "Ti", "N", "N", "N", "N", "N", "N", "N", "N", "Ti", "Ti", "Ti", "Ti", "N", "N", "N", "Ti", "Ti", "Ti", "Ti", "N", "N", "N", "Ti", "Ti", "Ti", "Ti", "N", "N", "N", "Ti", "Ti", "Ti", "Ti", "N", "N", "N", "O", "O", "O", "O", "O", "O", "O", "O"], "positions": [[2.112, 4.224, 2.0], [4.224, 6.336, 2.0], [2.112, 0.0, 2.0], [4.224, 2.112, 2.0], [6.336, 4.224, 2.0], [0.0, 6.336, 2.0], [6.336, 0.0, 2.0], [0.0, 2.112, 2.0], [4.224, 4.224, 2.0], [6.336, 6.336, 2.0], [4.224, 0.0, 2.0], [6.336, 2.112, 2.0], [0.0, 4.224, 2.0], [2.112, 6.336, 2.0], [0.0, 0.0, 2.0], [2.112, 2.112, 2.0], [4.224, 4.224, 4.112], [6.336, 6.336, 4.112], [4.224, 0.0, 4.112], [6.336, 2.112, 4.112], [0.0, 4.224, 4.112], [2.112, 6.336, 4.112], [0.0, 0.0, 4.112], [2.112, 2.112, 4.112], [6.336, 4.224, 4.112], [0.0, 6.336, 4.112], [6.336, 0.0, 4.112], [0.0, 2.112, 4.112], [2.112, 4.224, 4.112], [4.224, 6.336, 4.112], [2.112, 0.0, 4.112], [4.224, 2.112, 4.112], [6.336, 4.343, 6.226], [-0.026, 6.355, 6.248], [6.336, -0.099, 6.19], [0.047, 2.094, 6.242], [2.112, 6.331, 6.265], [-0.005, -0.002, 6.292], [2.112, 2.105, 6.294], [0.016, 4.192, 8.248], [2.112, 6.22, 8.652], [-0.093, 0.071, 8.585], [2.112, 2.185, 8.586], [2.112, -0.021, 8.443], [2.112, 4.236, 8.394], [4.276, 2.134, 8.377], [10.561, -0.024, 6.245], [4.177, 2.094, 6.242], [10.561, -4.208, 6.262], [4.251, -2.094, 6.248], [6.337, 2.124, 6.261], [4.238, -4.226, 6.249], [6.337, -2.108, 6.225], [2.112, 0.012, 10.418], [6.337, 2.146, 8.207], [4.208, -4.257, 8.248], [4.317, 0.071, 8.585], [8.397, 2.134, 8.377], [4.23, -0.002, 6.292], [-0.014, 4.223, 6.249], [0.178, -0.03, 10.335], [2.112, 1.893, 10.381], [2.112, 6.515, 10.394], [-2.112, 0.1, 8.318], [4.047, -0.03, 10.335], [0.134, 6.307, 8.27], [4.09, -2.141, 8.27], [6.337, -4.303, 8.33]], "held_atoms": [0, 1, 2, 3, 4, 5, 6, 7, 8, 9, 10, 11, 12, 13, 14, 15, 16, 17, 18, 19, 20, 21, 22, 23, 24, 25, 26, 27, 28, 29, 30, 31], "kicked_atoms": [53, 61], "direction_of_the_kick": [0, 0, 1], "moves_of_over_0.2_Å_by_the_end_of_the_trial_at_13.4_eV": {"Ti 33": [0.03, 0.04, 0.38], "Ti 34": [0.0, 0.05, 0.29], "Ti 40": [0.0, -0.09, 0.55], "Ti 41": [0.14, 0.21, 0.7], "N 43": [0.0, 0.16, 0.37], "Ti 46": [0.0, 0.01, 0.2], "Ti 49": [-0.03, 0.04, 0.38], "Ti 53": [0.0, 0.22, 4.53], "Ti 56": [-0.14, 0.21, 0.7], "O 60": [-0.16, 0.6, 0.57], "O 61": [0.0, -3.23, 4.39], "O 62": [0.0, -0.82, 0.35], "O 63": [0.0, 0.09, 0.19], "O 64": [0.16, 0.6, 0.57], "O 65": [0.08, -0.06, 0.28], "O 66": [-0.08, -0.06, 0.28], "O 67": [0.0, 0.05, 0.21]}}, "run_times": ["r²SCAN relaxation in VASP (68 atoms): 2,049 s on 32 vCPUs (AMD EPYC).", "single point in VASP (r²SCAN), 8 runs (66 to 68 atoms): 180 to 801 s each on 32 vCPUs (AMD EPYC, Intel Xeon).", "single points of a free atom or molecule in VASP, in several spin states (r²SCAN), 5 runs (2 atoms): 160 to 378 s each on 16 vCPUs (AMD EPYC, Intel Xeon).", "a leg of a r²SCAN trajectory in VASP, 17 runs (68 atoms): 2,087 to 6,872 s each on 32 vCPUs (AMD EPYC, Intel Xeon).", "single points in VASP (r²SCAN, r²SCAN+rVV10, PBEsol, RPBE), 2 runs (66 to 68 atoms): 347 to 431 s each on 32 vCPUs (AMD EPYC, Intel Xeon).", "single points of a free atom or molecule in VASP, in several spin states (r²SCAN, r²SCAN+rVV10, PBEsol, RPBE) (2 atoms): 245 s on 16 vCPUs (AMD EPYC).", "r²SCAN single point in VASP, with Bader's charges by critic2 (68 atoms): 173 s on 32 vCPUs (Intel Xeon)."]}